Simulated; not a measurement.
{"material": "6 layers of WS₂, stacked as AbA CaC AbA BcB AbA BcB", "series": ["6 layers of WS₂: the stacking changes"], "method": "Plane-wave PAW DFT in VASP, with static nuclei and a dipole correction, for a free-standing stack. It's relaxed in r²SCAN+rVV10 at 380 eV and 12×12 k-points, and again in each of rev-vdW-DF2, optB86b-vdW and LDA, on that method's own lattice. The lattice is the lone layer's. HSE06-D3(BJ) gives single points on the r²SCAN+rVV10 structures, at 350 eV and 6×6 k-points. Levels are generalised Kohn–Sham ones, on the mesh and the lines of symmetry, or for HSE06 on its mesh and at the main method's edges and valleys. Spin–orbit coupling is left out unless it's named, and starts with spin were tried in r²SCAN+rVV10. Each layer's type of structure is assumed, and it may never have been made in that form. The stacking is chosen, and keeps its threefold symmetry. It needn't be the lowest. The FFT grids are set by hand, so that compared runs share them, and VASP warns wherever one is under its accurate size.", "definitions": "A stacking's letters are its planes' sites from the bottom, with capitals for the anions and a space between layers. Two layers are parallel if the sites run the same way from the first plane of each to its second. The binding energy is against the layers alone on the same lattice, per area of one interface, and a spacing is between the facing planes of atoms. The potential's step is the electrostatic potential in the vacuum above less that below, and so is positive where the dipole points up. An electron's vacuum level is that much higher below than above. The polarisation is the dipole per area, which is ε₀ times the step. The moved electrons are those that cross the middle of a gap as the layers are put together.", "known_errors": ["Against measurements, r²SCAN+rVV10's mean absolute error, as a share of their mean, is 16% for the steps of BN's and four dichalcogenides' parallel stacks of 2 to 6 layers (chiefly Wang et al., arXiv:2108.07659, and Cao et al., arXiv:2407.20303; 14 values, mostly too low; 18% in changes between like cases, with 13 of 16 the right way; mark met); 0.3% for hexagonal layers' lattice constants, against their bulk crystals' (11 values, mostly too high; 2.2% in changes between like cases, with 53 of 53 the right way; mark met); 1.6% for the distances between layers' middles, against their bulk crystals' (13 values, mostly too high; 3.4% in changes between like cases, with 67 of 67 the right way; mark met). The marks are our own, and were set beforehand.", "r²SCAN+rVV10's steps are 10% off measured ones in bilayers and 20% in thicker stacks, for BN and dichalcogenides. It puts MoS₂'s above those of WS₂, MoSe₂ and WSe₂, where the one study of all four puts it lowest.", "The LDA has no long-range dispersion. Its binding energies in an early sample of bilayers differ from r²SCAN+rVV10's by 34% (144 cases, mostly below, and 50% at worst).", "Band edges and gaps weren't checked against measurements. These methods' gaps, HSE06's included, are usually under a free layer's quasiparticle gap."], "layers": [{"layer": "WS₂", "structure": "trigonal prismatic (H)", "r²SCAN+rVV10": {"own_lattice_constant_A": 3.173, "strain_percent": 0.0, "size_of_its_own_step_V": 0.0}}], "each_layer_against_the_one_below": ["parallel", "parallel", "parallel", "parallel", "parallel"], "lattice_constant_A": {"r²SCAN+rVV10": 3.173, "rev-vdW-DF2": 3.17, "optB86b-vdW": 3.168, "LDA": 3.131}, "binding_energy_meV_per_A2": {"r²SCAN+rVV10": 22.39, "LDA": 12.09}, "spacings_from_the_bottom_A": {"r²SCAN+rVV10": [3.133, 3.121, 3.119, 3.121, 3.132], "rev-vdW-DF2": [3.052, 3.051, 3.05, 3.051, 3.052], "optB86b-vdW": [3.068, 3.066, 3.064, 3.065, 3.068], "LDA": [2.935, 2.943, 2.943, 2.943, 2.935]}, "potential's_step_mV": {"r²SCAN+rVV10": -55.2, "rev-vdW-DF2": -61.1, "optB86b-vdW": -57.7, "LDA": -78.4, "HSE06-D3(BJ)": -49.6}, "methods_agree_on_its_sign": "yes", "polarisation_pC_per_m": {"r²SCAN+rVV10": -0.489, "rev-vdW-DF2": -0.541, "optB86b-vdW": -0.511, "LDA": -0.694, "HSE06-D3(BJ)": -0.439}, "rise_of_the_mean_potential_at_the_atoms_from_each_layer_to_the_next_mV": {"r²SCAN+rVV10": [60.2, -54.4, -54.6, 53.9, -60.3], "rev-vdW-DF2": [68.4, -60.6, -60.3, 59.8, -68.4], "rev-vdW-DF2 with spin–orbit coupling": [67.9, -60.1, -59.7, 59.0, -67.9], "optB86b-vdW": [64.0, -57.2, -56.9, 56.3, -63.9], "LDA": [90.9, -78.2, -77.2, 77.0, -90.9], "HSE06": [53.9, -48.8, -49.0, 48.3, -54.0]}, "electrons_moved_up_across_each_gap_1e12_per_cm2": {"r²SCAN+rVV10": [-1.72, 1.71, 1.71, -1.73, 1.72]}, "gap_eV": {"r²SCAN+rVV10": 1.217, "rev-vdW-DF2": 1.041, "rev-vdW-DF2 with spin–orbit coupling": 0.911, "optB86b-vdW": 1.072, "LDA": 0.909, "HSE06": 1.641}, "valence_and_conduction_edges_against_the_vacuum_above_eV": {"r²SCAN+rVV10": [-5.343, -4.126], "rev-vdW-DF2": [-5.386, -4.345], "rev-vdW-DF2 with spin–orbit coupling": [-5.381, -4.47], "optB86b-vdW": [-5.352, -4.281], "LDA": [-5.316, -4.407], "HSE06": [-5.54, -3.9]}, "their_places": {"r²SCAN+rVV10": ["Γ, with 1%, 8%, 25%, 38%, 23% and 5% on the layers from the bottom", "0.53 of the way from Γ to K, with 11%, 35%, 28%, 14%, 9% and 2% on the layers from the bottom"], "rev-vdW-DF2 with spin–orbit coupling": ["Γ, with 1%, 7%, 24%, 39%, 24% and 5% on the layers from the bottom", "0.53 of the way from Γ to K, with 12%, 38%, 27%, 12%, 8% and 2% on the layers from the bottom"], "HSE06": ["Γ, with 2%, 9%, 26%, 37%, 22% and 5% on the layers from the bottom", "K, with 0%, 100%, 0%, 0%, 0% and 0% on the layers from the bottom"]}, "r²SCAN+rVV10_structure": {"cell_A": [[2.7482, -1.5867, 0.0], [2.7482, 1.5867, 0.0], [0.0, 0.0, 49.0]], "fractional_positions": {"S": "0.0000 0.0000 0.1489; 0.0000 0.0000 0.2128; 0.6667 0.6667 0.2767; 0.6667 0.6667 0.3406; 0.0000 0.0000 0.4043; 0.0000 0.0000 0.4682; 0.3333 0.3333 0.5318; 0.3333 0.3333 0.5957; 0.0000 0.0000 0.6594; 0.0000 0.0000 0.7233; 0.3333 0.3333 0.7872; 0.3333 0.3333 0.8510", "W": "0.3333 0.3333 0.1809; 0.0000 0.0000 0.3087; 0.3333 0.3333 0.4362; 0.6667 0.6667 0.5638; 0.3333 0.3333 0.6913; 0.6667 0.6667 0.8191"}}, "run_times": ["r²SCAN+rVV10 relaxation in VASP, 3 runs (3 atoms): 62 to 104 s each on 8 vCPUs (AMD EPYC).", "r²SCAN+rVV10 relaxation in VASP (18 atoms): 1,653 s on 16 vCPUs (AMD EPYC).", "r²SCAN+rVV10 single point and bands in VASP (18 atoms): 405 s on 32 vCPUs (AMD EPYC).", "rev-vdW-DF2 relaxation in VASP, 2 runs (3 atoms): 58 to 80 s each on 8 vCPUs (AMD EPYC).", "rev-vdW-DF2 relaxation in VASP (18 atoms): 261 s on 16 vCPUs (AMD EPYC).", "rev-vdW-DF2 single point and bands in VASP (18 atoms): 282 s on 32 vCPUs (Intel Xeon).", "rev-vdW-DF2 single point and bands with spin–orbit coupling in VASP (18 atoms): 1,916 s on 32 vCPUs (AMD EPYC).", "optB86b-vdW relaxation in VASP, 2 runs (3 atoms): 81 to 82 s each on 8 vCPUs (AMD EPYC).", "optB86b-vdW relaxation in VASP (18 atoms): 861 s on 16 vCPUs (AMD EPYC).", "optB86b-vdW single point and bands in VASP (18 atoms): 244 s on 32 vCPUs (AMD EPYC).", "LDA relaxation in VASP, 2 runs (3 atoms): 35 to 49 s each on 8 vCPUs (AMD EPYC).", "LDA relaxation in VASP (18 atoms): 423 s on 16 vCPUs (Intel Xeon).", "LDA single point and bands in VASP (18 atoms): 157 s on 32 vCPUs (AMD EPYC).", "r²SCAN+rVV10 single points with spin in VASP (18 atoms): 1,245 s on 16 vCPUs (AMD EPYC).", "r²SCAN+rVV10 single points of the layers, together and alone, in VASP (18 atoms): 741 s on 16 vCPUs (AMD EPYC).", "HSE06-D3(BJ) single point in VASP (18 atoms): 2,058 s on 32 vCPUs (AMD EPYC)."]}